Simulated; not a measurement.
{"formula": "W2Ru5GaB2", "space_group": "P4/mbm", "property": "Bader charges", "method": {"name": "r²SCAN, with Bader's analysis of the density", "program": "our DFT code", "known_error": "In our tests on over 100 crystals, our DFT code's and VASP's mean charges of an element differed by 0.01 e in the median, and by about 0.3 e at most, in perchlorates, where our DFT code's match a calculation with all the electrons."}, "notes": ["Sites are numbered by element in the order of the structure's list, and are given only where an element's atoms differ by 0.05 e or more.", "A Bader charge is not an oxidation state: in a salt it's usually smaller, and in an alloy it also counts how the atoms share the space.", "Our own script averages the atoms' charges, and gives any maximum of the density on a bond between two like atoms of a non-metal or metalloid to those atoms.", "Electrons between the atoms, as in an electride, count as an atom's unless the density has a maximum there.", "The values leave out spin–orbit coupling."], "structure": {"cell": {"a": 9.253, "c": 2.892}, "sites": [["W", "4g", 0.1784, 0.6784, 0], ["Ru", "2c", 0, 0.5, 0.5], ["Ru", "8j", 0.0675, 0.2162, 0.5], ["Ga", "2a", 0, 0, 0], ["B", "4g", 0.3747, 0.8747, 0]], "relaxed_in": "r²SCAN", "starting_structure": "a calculated one from the Alexandria database"}, "values": {"mean_charges_e": {"W": 0.94, "Ru": -0.41, "Ga": 0.47, "B": -0.14}, "charges_of_unlike_sites_e": {"Ru1": -0.32, "Ru2": -0.44}, "mean_basin_volumes_Å3": {"W": 14.0, "Ru": 14.5, "Ga": 10.6, "B": 6.5}}, "ground_state": {"method": "r²SCAN", "program": "our DFT code", "energy_above_hull_meV_per_atom": 0, "magnetic_order": "none"}, "run_times": {"this_property": ["Our DFT code, r²SCAN single point with Bader charges (20 atoms, 352 k-points): 18 s on 16 vCPUs (AMD EPYC)."]}}